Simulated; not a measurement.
{"step": "Ti(CH3)* → Ti* + CH3*", "face": "C49-TiSi₂(021)", "about": "Part of a network of reactions for the thermal atomic layer deposition of TiSi2 on itself. The slab was cut from the crystal at rev-vdW-DF2's lattice (a = 3.537, b = 13.585, c = 3.572 Å), and is 8.6 Å thick, with its lowest 56% of atoms held and Si outermost. In rev-vdW-DF2 it had the lowest surface energy, by only 0.1%, of 34 endings of 9 low-index faces that aren't polar, each in its smallest cell, at chemical potentials midway between those of the film's equilibria with its two neighbouring solids. In rev-vdW-DF2's tests of this slab with Cl, CO and an adatom, a finer k-mesh than the energies' moved an energy of adsorption by up to 0.010 eV (0.7%), a wider cell (where the site was the same) by 0.01 eV (0.8%), and more held layers by 0.04 eV (3.3%), where the percentages are of those energies' mean size. By rev-vdW-DF2's static energies this ending would take up more Si even at the film's Si-poor limit, so a lone fragment here binds to a face that would probably be partly covered. The solid TiSi2 of a cycle's reactions is the usual form, against which this one's static energy is -0.015 eV an atom in rev-vdW-DF2. The film is taken to be this form of the crystal, though it may grow in another, or be amorphous.", "method": "Plane-wave PAW DFT in our DFT code. rev-vdW-DF2 made the structures and vibrations, from starts that learned potentials proposed, and r²SCAN+rVV10, optB88-vdW and RPBE are single points on those structures. optB88-vdW is close kin to rev-vdW-DF2, so their agreement shows little, and RPBE has no dispersion, so it binds large fragments too weakly. A star marks what is adsorbed. Each fragment is alone in its cell on a clean face, where a film that grows is crowded and rough. Energies are electronic, with no zero-point energy unless they say so. The slab is Ti30Si60, with its lowest 50 atoms held, in a cell of 1.36 nm² by 25 Å, with a dipole correction. Its k-mesh is 2×2 shifted for structures and 3×3 for energies, which are extrapolated from a Gaussian smearing of 0.2 eV. Each energy had a search for lower electronic states. rev-vdW-DF2's also tested for a magnet, and the other methods have spin only where it found one. Wavenumbers are with the slab held still, so by the reduced mass the stretch of a bond to one of its atoms is too low, by up to about half where that atom is much the lighter. Reactants and products are each at their lowest found, and apart, from runs that aren't among those timed here. Atoms count as bonded within 1.22 times the sum of their covalent radii plus 0.1 Å, and hollows of different stacking aren't told apart.", "search": "The learned potential PET-MAD began 18 scans and 40 guesses with the bonds half made, and refined the lowest, which it also tried at 24 other places. Another learned potential climbed from 32 copies of the lowest tops. DFT tried 5 of the lowest paths, and a lower one may exist. Moves between sites and conformers are taken to be faster than the step. One calculator jumped between all these structures, which is the likely cause of any warning on its trajectory's energy.", "known_errors": ["Against 15 barriers of small molecules on Ru, Rh, Ir and NiAl, derived from measurements (three are those of functionals that match molecular beams, one of them RPBE), the mean absolute error was 0.41 eV (46% of the mean size) in rev-vdW-DF2, 0.50 (55%) in r²SCAN+rVV10, 0.35 (39%) in optB88-vdW and 0.16 (18%) in RPBE. On average rev-vdW-DF2 put the 7 from the gas 0.56 eV (77%) too low, the 5 splittings on the surface 0.29 eV (31%) too low and the 3 recombinations 0.28 eV (22%) too high. In rev-vdW-DF2, 29 differences between them of over 0.2 eV (0.87 on average) were 58% off, and 86% had the right sign. So rev-vdW-DF2 missed our pass mark (0.2 eV and 25%, with differences under 50% off and 85% right in sign). RPBE met it. Trends between faces are barely tested. No measured case had a halogen, a precursor or a large ligand, or was on Mo or a silicide.", "In all 26 whole reactions that were checked against tabulated enthalpies (of metal halides, carbonyls and RuO₄), all four methods put the way from the gaseous precursor to the film too far uphill, by a mean 1.6 to 1.9 eV a molecule (47% to 57% of the mean size). Their spread doesn't show this error, and how it's shared among the steps is unknown.", "A random 162 steps were searched again on PET-MAD alone, about three times as hard and from another seed. In rev-vdW-DF2 its top was over 0.1 eV lower (about 14% of a typical barrier) in 24, and that much higher in 11. Only 10 of the lower ones were converged saddles that lead to the products, and those were at most 0.5 eV lower.", "As a test of the program alone, VASP made r²SCAN+rVV10 single points on the same structures for 1099 steps of smaller fragments without spin. Its barriers differed from our DFT code's by a mean 0.004 eV (0.6% of their mean size), and by at most 0.03."], "outcome": "The top is a saddle that was converged on DFT's forces, with a negative curvature along its mode. DFT relaxations from its two sides gave the structures before and after it. Those could stop at 0.05 eV/Å, so either may be a shelf and no true minimum.", "top_above_the_reactants_eV": {"r²SCAN+rVV10": 1.23, "optB88-vdW": 1.12, "RPBE": 1.24}, "reaction_energy_eV": {"rev-vdW-DF2": -0.34, "r²SCAN+rVV10": -0.4, "optB88-vdW": -0.32, "RPBE": -0.24, "range": "0.16 eV, 49% of their mean size (0.08 eV without RPBE)", "signs": "agree"}, "rates": {"about": "By transition-state theory, at kT/h over the highest in free energy of the top and the two sides, with no tunnelling, diffusion or count of equivalent paths. Where two fragments meet, a constant is per site, and is to be multiplied by both coverages. The adsorbate's atoms vibrate harmonically on a rigid slab, with imaginary modes and those under 50 cm⁻¹ raised to that, which understates the entropy of what is loosely bound.", "°C": [200, 300, 400], "forward": {"rev-vdW-DF2_zero_point_change_to_the_top_eV": -0.03, "rev-vdW-DF2_prefactor_over_the_top_at_300_°C_per_s": "3.5e+12", "log10_rate_constant_per_s": {"rev-vdW-DF2": [1.2, 3.2, 4.6], "r²SCAN+rVV10": [-0.3, 2.0, 3.5], "optB88-vdW": [0.9, 3.0, 4.4], "RPBE": [-0.4, 1.9, 3.5], "range": [1.6, 1.3, 1.1], "range_without_RPBE": [1.5, 1.2, 1.1]}}, "backward": {"rev-vdW-DF2_zero_point_change_to_the_top_eV": -0.06, "rev-vdW-DF2_prefactor_over_the_top_at_300_°C_per_s": "5.5e+12", "log10_rate_constant_per_s": {"rev-vdW-DF2": [-1.9, 0.7, 2.5], "r²SCAN+rVV10": [-4.0, -1.1, 1.0], "optB88-vdW": [-2.0, 0.6, 2.5], "RPBE": [-2.5, 0.2, 2.1], "range": [2.1, 1.8, 1.5], "range_without_RPBE": [2.1, 1.8, 1.5]}}}, "in_rev-vdW-DF2": {"apart": {"Ti(CH3)*": "Ti to 4 Si and 2 Ti; C to 1 Si", "Ti*": "Ti to 4 Si and 2 Ti", "CH3*": "C to 1 Si; H to 1 Ti"}, "along_the_path": {"before": {"eV_against_the_top_on_the_structures_mesh": -0.73, "parting_Ti1–C2_Å": 2.19, "bonded": "Ti to 4 Si and 2 Ti; C to 1 Ti"}, "top": {"eV_against_the_top_on_the_structures_mesh": 0.0, "parting_Ti1–C2_Å": 2.8, "bonded": "Ti to 4 Si and 2 Ti; C to 1 Si and 1 Ti"}, "after": {"eV_against_the_top_on_the_structures_mesh": -0.8, "parting_Ti1–C2_Å": 3.98, "bonded": "Ti to 4 Si and 2 Ti; C to 1 Si and 1 Ti; H to 1 Ti"}}, "at_the_top": {"bonds_to_the_slab_Å": {"Ti1–Si(s)": [2.46, 2.56, 2.58, 2.84], "Ti1–Ti(s)": [2.64, 2.85], "C2–Si(s)": [2.18], "C2–Ti(s)": [2.54]}, "own_bonds_Å": {"C2–H3": 1.11, "Ti1–H4": 2.13, "C2–H4": 1.14, "C2–H5": 1.1}, "bader_charge_e": 0.43, "bader_charges_e": {"Ti1": 0.99, "C2": -0.54, "H3": 0.04, "H4": -0.11, "H5": 0.04}, "work_function_eV": {"clean": 4.95, "with_it": 4.42}, "d_band_centre_of_the_bonded_atoms_when_clean_eV": 1.01, "largest_move_of_a_slab_atom_Å": 0.22, "wavenumbers_cm-1": "282i 167 172 204 242 271 320 612 626 1167 1306 1411 2525 2835 3016", "structure_Å": "Ti1 0.00 0.00 0.57; C2 -0.97 2.52 1.31; H3 -0.78 3.31 2.07; H4 -0.30 1.73 1.78; H5 -2.03 2.26 1.42; Si(s) -0.28 -0.58 -1.92; Ti(s) 2.27 -0.39 -1.11; Ti(s) -0.47 1.97 -1.11; Si(s) 0.58 -2.37 -0.22; Si(s) -2.31 -0.06 -0.29; Si(s) 1.98 1.96 0.05; Si(s) -0.60 4.25 0.03"}}, "run_times": ["a search for a fragment's poses with the learned potential PET-MAD (95 atoms): 245 s on 16 vCPUs (AMD EPYC).", "a search for a step's saddles with the learned potential PET-MAD (95 atoms): 1,311 s on 16 vCPUs (AMD EPYC).", "rev-vdW-DF2 search for a saddle and its ends in our DFT code, with the learned potential PET-MAD choosing the steps, 2 runs (95 atoms): 552 to 2,543 s each on 16 vCPUs (AMD EPYC).", "rev-vdW-DF2 relaxation of a slab in our DFT code (90 atoms): 52 s on 16 vCPUs (Intel Xeon).", "rev-vdW-DF2 single point on a slab in our DFT code, with a search for lower electronic states, 3 runs (90 to 95 atoms): 31 to 865 s each on 16 vCPUs (AMD EPYC, Intel Xeon).", "r²SCAN+rVV10 single point on a slab in our DFT code, with a search for lower electronic states, 2 runs (90 to 95 atoms): 119 to 469 s each on 16 vCPUs (AMD EPYC, Intel Xeon).", "optB88-vdW single point on a slab in our DFT code, with a search for lower electronic states, 2 runs (90 to 95 atoms): 33 to 83 s each on 16 vCPUs (AMD EPYC, Intel Xeon).", "RPBE single point on a slab in our DFT code, with a search for lower electronic states, 2 runs (90 to 95 atoms): 44 to 84 s each on 16 vCPUs (AMD EPYC, Intel Xeon).", "searches for saddles and their ends with a learned potential, and not DFT (95 atoms): 34 s on one shared H100.", "rev-vdW-DF2 force constants of an adsorbate by finite differences in our DFT code (95 atoms): 491 s on 16 vCPUs (AMD EPYC)."]}